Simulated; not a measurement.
{"material": "amorphous Si₇₀Al₃₀ oxynitride with 32% N", "nominal_atomic_percent": {"Al": 11.56, "N": 19.67, "O": 41.79, "Si": 26.98}, "how_its_cells_were_made": "The learned potential PET-MAD-S 1.6 cooled 6 melts of about 100 atoms (starting temperature 3700 to 4100 K) at 82 to 91 K/ps, with its pressure corrected to DFT's, to 45% of their starting temperature, and then to 300 K in a few ps. VASP, in r²SCAN+rVV10 without spin, then relaxed each glass's atoms and volume at 0 K. Springs kept the hot anions from pairing. So fast a quench leaves more disorder than a real glass has, and the composition may really crystallise or unmix.", "cell": "Number 1 of 6. One cell's values scatter about the glass's.", "atoms_in_the_cell": {"Al": 12, "N": 20, "O": 42, "Si": 27}, "structure": {"method": "A learned potential's quench, last relaxed in r²SCAN+rVV10 by our DFT code.", "cubic_cell_side_angstrom": 10.583, "positions_angstrom": {"Al": [[9.07, 1.74, 3.62], [9.68, 7.38, 6.4], [8.8, 5.79, 0.72], [1.86, 6.67, 5.42], [0.99, 5.07, 10.45], [8.99, 0.9, 8.84], [1.03, 1.06, 0.88], [1.66, 6.49, 2.33], [7.33, 5.12, 6.33], [6.49, 1.1, 2.67], [8.24, 10.04, 1.28], [8.29, 4.56, 3.23]], "N": [[2.15, 1.39, 5.39], [1.81, 2.5, 8.1], [9.9, 5.28, 9.92], [1.99, 10.32, 7.73], [8.29, 1.33, 1.88], [8.7, 9.64, 10.02], [10.15, 0.64, 4.59], [6.43, 4.91, 3.15], [3.3, 9.32, 5.53], [9.0, 7.33, 8.18], [8.01, 9.62, 5.4], [5.6, 7.42, 1.79], [3.01, 4.03, 6.63], [8.26, 2.31, 9.74], [7.9, 4.62, 8.0], [0.1, 0.66, 9.43], [9.86, 3.45, 3.49], [3.65, 6.55, 5.83], [8.43, 6.34, 2.58], [1.24, 4.75, 1.67]], "O": [[0.16, 7.3, 2.03], [10.24, 9.29, 6.76], [6.14, 2.53, 8.13], [2.17, 7.51, 3.82], [7.81, 6.84, 5.9], [4.38, 4.34, 1.41], [5.69, 4.76, 6.1], [5.87, 10.38, 3.92], [6.59, 7.91, 3.81], [8.53, 4.55, 5.11], [5.74, 8.39, 6.11], [4.7, 6.1, 10.12], [8.77, 9.01, 2.53], [4.01, 1.21, 7.05], [4.07, 8.43, 7.94], [0.31, 3.2, 6.0], [7.47, 1.57, 4.37], [5.38, 2.39, 2.74], [7.9, 7.09, 0.04], [10.06, 5.55, 6.81], [8.95, 0.91, 7.11], [6.42, 10.06, 1.66], [6.38, 4.1, 10.23], [1.76, 10.11, 3.47], [1.2, 7.56, 6.82], [2.39, 1.13, 10.38], [4.03, 3.62, 9.37], [4.39, 8.7, 10.45], [4.06, 9.14, 2.85], [5.32, 0.09, 8.98], [3.97, 4.34, 4.1], [2.01, 5.11, 9.09], [0.84, 5.42, 4.7], [6.28, 0.55, 6.56], [8.41, 4.06, 1.35], [9.89, 7.66, 4.61], [0.3, 10.06, 1.1], [0.68, 8.6, 9.28], [1.28, 1.87, 2.69], [6.56, 8.43, 8.83], [10.46, 2.55, 0.91], [2.87, 6.98, 1.2]], "Si": [[6.69, 6.51, 2.71], [5.44, 1.15, 7.77], [2.85, 9.01, 3.89], [1.67, 1.03, 8.91], [9.42, 10.47, 5.95], [2.93, 0.2, 6.37], [8.74, 2.57, 0.74], [9.53, 7.67, 3.02], [2.78, 3.9, 8.37], [1.01, 8.93, 7.7], [10.45, 9.72, 10.16], [10.21, 4.51, 5.35], [7.13, 8.18, 5.38], [6.85, 0.27, 5.14], [8.05, 8.08, 9.36], [1.16, 0.87, 4.1], [4.84, 4.52, 10.45], [0.49, 3.41, 2.3], [9.25, 5.64, 8.38], [7.2, 3.43, 8.98], [5.03, 3.96, 2.88], [5.66, 8.96, 2.68], [4.19, 8.05, 6.37], [4.16, 4.91, 5.66], [1.83, 2.78, 6.4], [4.34, 7.26, 0.63], [5.09, 9.05, 9.06]]}}, "density": {"method": "The volume that VASP's r²SCAN+rVV10 gave after the learned potential's quench.", "known_error": "It was 4% from the measured density (root mean square) in 45 oxide glasses and dense films.", "g_per_cm3": 2.85}, "thermal_conductivity": {"method": "Calculated by the harmonic theory of Allen and Feldman, in r²SCAN+rVV10 without spin, by our plane-wave PAW DFT code. That relaxed the cell's atoms again at its volume, to 0.003 eV/Å, and found its force constants by perturbation theory, at 500 eV and Γ. They were interpolated to 4×4×4 wavevectors, with the long-ranged forces of the Born charges. A mode's diffusivity sums its couplings to the others by the heat flux, and we gave that sum's delta function a Gaussian's standard deviation of 1.6 meV, which is four spacings of the lower half of the modes. The modes have Bose–Einstein statistics, and the structure is frozen at every temperature. Anharmonicity, the long free paths of sound waves, any electrons' heat and a film's interfaces are left out.", "known_error": "It usually reads low, and it failed its check on films. For about 55 bulk oxide glasses at room temperature, it gave a median 0.8 of the measured value, and 0.65 to 1.1 for eight in ten. About a quarter of those were measured as diffusivities, which we multiplied by our own heat capacities. For 19 oxide and nitride films the median was 0.8 too, but that range was 0.5 to 1.6, and it predicted the changes between one laboratory's films no better than assuming none. In–Zn and In–Ga–Zn oxides read 0.45 to 0.75, and no oxide of Hf or Zr could be checked. Other temperatures are nearly unchecked, and the cold values can be much lower still, as Si₃N₄'s was at 100 K.", "at_300_k_w_per_m_k": 1.19, "along_x_y_and_z_at_300_k_w_per_m_k": [1.11, 1.23, 1.23], "by_temperature_w_per_m_k": {"100 K": 0.482, "150 K": 0.744, "200 K": 0.938, "250 K": 1.08, "300 K": 1.19, "400 K": 1.33, "500 K": 1.42, "600 K": 1.48}}, "dielectric_response": {"method": "Perturbation theory in r²SCAN+rVV10 by our DFT code, on a shifted 2×2×2 mesh, with the ions' part from the harmonic modes at Γ. One soft mode can dominate that part in a cell.", "known_error": "These weren't themselves checked against measurements. In 356 oxide cells both constants were a median 2% above those of a method in VASP, whose static constant erred by about 25% against measured oxides. That one was 1.6 to 1.8 times too high for five of nine films with much La or Zr, and only 0.4 to 0.6 of the four highest measured constants, those of Nb₂O₅, SrTa₂O₆, LaLuO₃ and a bismuth borate.", "electronic_dielectric_constant": 2.97, "static_dielectric_constant": 7.62, "mean_born_charges_e": {"Al": 2.73, "N": -2.16, "O": -1.84, "Si": 3.25}}, "run_times": ["r²SCAN+rVV10 relaxation, perturbation theory with a field and Allen–Feldman sums in our DFT code (101 atoms): 343 s on 16 vCPUs (AMD EPYC)."]}